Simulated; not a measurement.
{"formula": "Y3RuGa3", "space_group": "C2/m", "property": "Mössbauer parameters", "of": {"nucleus": "99Ru"}, "method": {"name": "r²SCAN", "program": "dft", "known_error": "In our tests its isomer shifts missed 11 measured ones by 0.06 mm/s on average, of a range of 1.9."}, "notes": ["The parameters are for atoms at rest. Velocities are for the γ ray of 89.4 keV. The coupling is eQVzz, for the excited level's tabulated quadrupole moment Q of +231 mb (Stone, IAEA, INDC(NDS)-0833, 2021).", "The isomer shift is against Ru metal, from the density at the nucleus by a straight line that is fitted to the measured shifts of 11 sites. Four of those are complex ions, which we calculated in salts of our own choice. We haven't compared this nucleus's calculated couplings with measured ones."], "structure": {"cell": {"a": 10.768, "b": 4.26, "c": 14.25, "beta": 110.2}, "sites": [["Y", "4i", 0.0326, 0, 0.3819], ["Y", "4i", 0.1045, 0, 0.9241], ["Y", "4i", 0.2437, 0, 0.2336], ["Ru", "4i", 0.2605, 0, 0.5941], ["Ga", "4i", 0.3612, 0, 0.4562], ["Ga", "4i", 0.3907, 0, 0.9235], ["Ga", "4i", 0.4601, 0, 0.7662]], "relaxed_in": "r²SCAN", "starting_structure": "a calculated one from the Alexandria database"}, "values": {"sites": {"Ru": {"isomer_shift_mm_per_s": -0.29, "quadrupole_coupling_mm_per_s": -0.5, "Vzz_1e21_V_per_m2": -6.44, "asymmetry": 0.18, "Vzz_axis": "towards a neighbouring Ga"}}}, "ground_state": {"method": "r²SCAN", "program": "dft", "energy_above_hull_meV_per_atom": 13, "magnetic_order": "none"}, "notes_on_the_results": {"notes": ["By Löwdin's projections, Ru's d orbitals hold 7.50 electrons, and dxy + dx²−y² − (dxz + dyz)/2 − dz² is −0.06, with z along the axis of Vzz. These counts move charge from anions to cations, so they compare only between sites with like neighbours, and to about 0.03 electron. A positive imbalance makes Vzz more positive, but uneven p orbitals, which aren't counted, often outweigh it."]}, "run_times": {"this_property": ["r²SCAN single point with electric field gradients, 2 runs (14 atoms): 19 s (288 k-points) and 37 s (735 k-points) on 16 vCPUs (AMD EPYC).", "r²SCAN single point (14 atoms, 288 k-points): 27 s on 16 vCPUs (AMD EPYC).", "Together these used 22 vCPU-minutes."]}}